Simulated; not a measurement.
{"formula": "ZrCl4", "space_group": "P2/c", "property": "relaxed structure and ground state", "method": {"name": "revPBE", "program": "dft", "in_general": "The crystal is relaxed with density functional theory in a plane-wave PAW code, using revPBE, a GGA functional, with spin. DFT starts from a learned potential's guess (PET-MAD or PET-OMat) where that lies near the starting structure, and from the starting structure too where the guess goes far. A few collinear magnetic orders are tried wherever a moment survives, and the relaxation keeps the starting symmetry unless such an order lowers it. All this is at 0 K, for perfectly ordered crystals, without zero-point energy, spin–orbit coupling, a Hubbard U or long-range dispersion forces.", "caveats": ["A structure of 1931 has it as cubic. This is the accepted monoclinic one, with chains of octahedra."]}, "caution": "Some of these results are doubtful; see the notes after them.", "values": {"volume_Å3_per_atom": 48.9, "density_g_per_cm3": 1.58, "formation_energy_eV_per_atom": -1.813, "band_gap_eV": 3.78, "least_direct_gap_eV": 3.78, "magnetic_order": "none"}, "structure": {"cell": {"a": 8.006, "b": 9.59, "c": 6.471, "beta": 100.16}, "sites": [["Zr", "2e", 0, 0.1306, 0.25], ["Cl", "4g", 0.1747, 0.0828, 0.9686], ["Cl", "4g", 0.1983, 0.2886, 0.4259]], "relaxed_in": "revPBE", "starting_structure": "a measured one from the Crystallography Open Database", "before_relaxation": {"space_group": "P2/c", "cell": {"a": 6.361, "b": 7.407, "c": 6.256, "beta": 109.3}, "sites": [["Zr", "2e", 0, 0.1641, 0.25], ["Cl", "4g", 0.2263, 0.1076, 0.9978], ["Cl", "4g", 0.2552, 0.3629, 0.4795]]}}, "measured": ["Measured at an unlisted temperature: a = 6.361 Å, b = 7.407 Å, c = 6.256 Å and β = 109.30° (Krebs, Zeitschrift für anorganische und allgemeine Chemie 378, 263, 1970; COD 1537550). The relaxed volume is 75.8% larger. In the measured cell, the relaxed fractional coordinates put the farthest atom 0.68 Å from its measured place."], "notes_on_the_results": {"notes": ["Relaxed ZrCl₄: space group P2/c, 10 atoms in the primitive cell, 48.90 Å³ per atom, 1.58 g/cm³", "Neighbours: Zr has 6 Cl (2 at 2.34, 2 at 2.53 and 2 at 2.73 Å) [ZrCl₆ octahedron, uneven bonds, angles 78 to 100°]. Cl1 has 2 Zr at 2.53 and 2.73 Å (102° apart). Cl2 has 1 Zr at 2.34 Å.", "The strongest bonds, judged by their lengths, form chains, and the shortest contact between those is Cl–Cl at 5.19 Å.", "DFT ends in this structure from a learned potential's guess, which lay near the starting structure.", "Formation energy: −1.813 eV per atom, from hcp Zr (space group P6_3/mmc) and Cl₂ molecules.", "Magnetism: no moments survive from a start with parallel spins.", "Band gap (revPBE): 3.78 eV, direct, at the zone-boundary point k = (0, 0.5, 0). The valence bands are as high at Γ, to within 0.01 eV. Here k is in the reciprocal axes of the conventional cell."], "on_the_method": {"caveats": ["Its layers, chains or molecules are all but unbound in this functional, so its volume probably depends on where the relaxation stopped."]}}, "run_times": {"this_calculation": ["revPBE single point (10 atoms, 36 k-points, spin-polarised): 6 s on 4 vCPUs (AMD EPYC).", "revPBE relaxation, 2 runs (10 atoms): 6 s (20 k-points, 2 steps) and 31 s (36 k-points, 16 steps) on 4 vCPUs (AMD EPYC).", "revPBE relaxation (10 atoms, 80 k-points, 2 steps): 9 s on 16 vCPUs (AMD EPYC).", "revPBE single point with band energies, 2 runs (10 atoms, 20 k-points): 6 s (bands at 16 k-points) and 26 s (bands at 70 k-points) on 4 vCPUs.", "Together these used 7.4 vCPU-minutes."]}}